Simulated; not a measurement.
{"series": "The ions of Zr(NCMe)X4, in the gas", "what_changes": "the ligand X", "about": "These values are gathered from the members' own records, and the series may have further members that aren't given here. A pair of members is compared in the methods that have both. The methods disagree on it if two put it in opposite orders, each by more than any stated margin, and it's otherwise too close to tell if one is within that margin. Signs are counted likewise. A percentage is null where the mean size is within the margin. Agreement between methods doesn't show that they're right.", "quantities": [{"quantity": "the vertical ionisation energy, in eV", "methods_and_checks": ["Single points in PySCF, in a triple-zeta basis with diffuse functions (quadruple zeta for CCSD(T)), on ωB97X-D3(BJ) structures, with a shared spin–orbit shift and, unless the value is vertical, zero-point energy. A member may never have been made. The check that follows covers only the members that are marked as within it. On 24 measured vertical ionisation energies of transition metals' compounds (d⁰ and d¹⁰ halides and oxides, metallocenes and two carbonyls), ωB97M-V is off by a mean of 0.22 eV (2.3%), which passes the limit of 5% that was set beforehand, as do its trends."], "members": [{"member": "ZrF4(NCMe) (X = F)", "note": "ωB97M-V is 0.45 eV from CCSD(T) for this value, so the main value is unsure.", "ωB97M-V": 13.33, "PBE0-D3(BJ)": 12.63, "r²SCAN-D4": 11.99, "B2GP-PLYP-D3(BJ)": 13.49, "CCSD(T)": 13.77}, {"member": "ZrCl4(NCMe) (X = Cl)", "ωB97M-V": 10.78, "PBE0-D3(BJ)": 10.33, "r²SCAN-D4": 10.03, "B2GP-PLYP-D3(BJ)": 10.74, "CCSD(T)": 10.85}, {"member": "Zr(OMe)4(NCMe) (X = OMe, methoxo)", "ωB97M-V": 8.91, "PBE0-D3(BJ)": 8.39, "r²SCAN-D4": 7.94, "B2GP-PLYP-D3(BJ)": 8.97}], "agreement": {"margin": 0.05, "all methods": {"on_each_member's_sign": {"agree": 3, "disagree": 0}, "on_each_pair's_order": {"agree": 3, "disagree": 0}}, "PBE0-D3(BJ) against ωB97M-V": {"on_each_member's_sign": {"agree": 3, "disagree": 0}, "on_each_pair's_order": {"agree": 3, "disagree": 0}, "mean_difference": -0.557, "mean_absolute_difference_as_percent_of_the_mean_size": 5.1, "mean_absolute_difference_in_changes_between_members_as_percent_of_their_mean_size": 5.7}, "r²SCAN-D4 against ωB97M-V": {"on_each_member's_sign": {"agree": 3, "disagree": 0}, "on_each_pair's_order": {"agree": 3, "disagree": 0}, "mean_difference": -1.02, "mean_absolute_difference_as_percent_of_the_mean_size": 9.3, "mean_absolute_difference_in_changes_between_members_as_percent_of_their_mean_size": 13.3}, "B2GP-PLYP-D3(BJ) against ωB97M-V": {"on_each_member's_sign": {"agree": 3, "disagree": 0}, "on_each_pair's_order": {"agree": 3, "disagree": 0}, "mean_difference": 0.06, "mean_absolute_difference_as_percent_of_the_mean_size": 0.8, "mean_absolute_difference_in_changes_between_members_as_percent_of_their_mean_size": 4.5}, "CCSD(T) against ωB97M-V": {"on_each_member's_sign": {"agree": 2, "disagree": 0}, "on_each_pair's_order": {"agree": 1, "disagree": 0}, "mean_difference": 0.255, "mean_absolute_difference_as_percent_of_the_mean_size": 2.1, "mean_absolute_difference_in_changes_between_members_as_percent_of_their_mean_size": 14.5}}}, {"quantity": "the adiabatic ionisation energy, in eV", "methods_and_checks": ["Single points in PySCF, in a triple-zeta basis with diffuse functions (quadruple zeta for CCSD(T)), on ωB97X-D3(BJ) structures, with a shared spin–orbit shift and, unless the value is vertical, zero-point energy. A member may never have been made. Each ion has the lowest form that any start reached. Other isomers weren't searched for, and may lie lower. The check that follows covers only the members that are marked as within it. On 23 measured adiabatic ionisation energies of transition metals' compounds (small oxides, carbonyls, Cp compounds and three monofluorides), ωB97M-V is off by a mean of 0.22 eV (2.9%), which passes the limit of 5% that was set beforehand, as do its trends."], "members": [{"member": "ZrF4(NCMe) (X = F)", "note": "ZrF4(NCMe)⁺ has 1 stretched or broken Zr–F bond (4.25 Å) and 1 new F–C contact at a bonding distance (1.30 Å). So this value isn't comparable with an intact ion's.", "ωB97M-V": 11.03, "PBE0-D3(BJ)": 10.68, "r²SCAN-D4": 10.68, "B2GP-PLYP-D3(BJ)": 11.22, "CCSD(T)": 11.29}, {"member": "ZrCl4(NCMe) (X = Cl)", "ωB97M-V": 9.65, "PBE0-D3(BJ)": 9.44, "r²SCAN-D4": 9.4, "B2GP-PLYP-D3(BJ)": 9.63, "CCSD(T)": 9.76}, {"member": "Zr(OMe)4(NCMe) (X = OMe, methoxo)", "ωB97M-V": 7.84, "PBE0-D3(BJ)": 7.68, "r²SCAN-D4": 7.57, "B2GP-PLYP-D3(BJ)": 7.86}], "agreement": {"margin": 0.05, "all methods": {"on_each_member's_sign": {"agree": 3, "disagree": 0}, "on_each_pair's_order": {"agree": 3, "disagree": 0}}, "PBE0-D3(BJ) against ωB97M-V": {"on_each_member's_sign": {"agree": 3, "disagree": 0}, "on_each_pair's_order": {"agree": 3, "disagree": 0}, "mean_difference": -0.24, "mean_absolute_difference_as_percent_of_the_mean_size": 2.5, "mean_absolute_difference_in_changes_between_members_as_percent_of_their_mean_size": 6.0}, "r²SCAN-D4 against ωB97M-V": {"on_each_member's_sign": {"agree": 3, "disagree": 0}, "on_each_pair's_order": {"agree": 3, "disagree": 0}, "mean_difference": -0.29, "mean_absolute_difference_as_percent_of_the_mean_size": 3.1, "mean_absolute_difference_in_changes_between_members_as_percent_of_their_mean_size": 3.1}, "B2GP-PLYP-D3(BJ) against ωB97M-V": {"on_each_member's_sign": {"agree": 3, "disagree": 0}, "on_each_pair's_order": {"agree": 3, "disagree": 0}, "mean_difference": 0.0633, "mean_absolute_difference_as_percent_of_the_mean_size": 0.8, "mean_absolute_difference_in_changes_between_members_as_percent_of_their_mean_size": 6.6}, "CCSD(T) against ωB97M-V": {"on_each_member's_sign": {"agree": 2, "disagree": 0}, "on_each_pair's_order": {"agree": 1, "disagree": 0}, "mean_difference": 0.185, "mean_absolute_difference_as_percent_of_the_mean_size": 1.8, "mean_absolute_difference_in_changes_between_members_as_percent_of_their_mean_size": 10.9}}}, {"quantity": "the adiabatic electron affinity, in eV", "methods_and_checks": ["Single points in PySCF, in a triple-zeta basis with diffuse functions (quadruple zeta for CCSD(T)), on ωB97X-D3(BJ) structures, with a shared spin–orbit shift and, unless the value is vertical, zero-point energy. A member may never have been made. Each ion has the lowest form that any start reached. Other isomers weren't searched for, and may lie lower. The check that follows covers only the members that are marked as within it. On 36 measured adiabatic electron affinities of transition metals' compounds (mostly oxides and carbonyls, with only two halides), ωB97M-V is off by a mean of 0.20 eV (9.8%), which passes the limit of 12% that was set beforehand, as do its trends."], "members": [{"member": "ZrF4(NCMe) (X = F)", "note": "ZrF4(NCMe)⁻ has 1 new Zr–C contact at a bonding distance (2.39 Å). So this value isn't comparable with an intact ion's.", "ωB97M-V": 0.66, "PBE0-D3(BJ)": 0.78, "r²SCAN-D4": 0.85, "B2GP-PLYP-D3(BJ)": 0.62, "CCSD(T)": 0.64}, {"member": "ZrCl4(NCMe) (X = Cl)", "note": "ZrCl4(NCMe)⁻ has 1 new Zr–C contact at a bonding distance (2.32 Å). So this value isn't comparable with an intact ion's.", "ωB97M-V": 1.42, "PBE0-D3(BJ)": 1.51, "r²SCAN-D4": 1.54, "B2GP-PLYP-D3(BJ)": 1.34, "CCSD(T)": 1.36}, {"member": "Zr(OMe)4(NCMe) (X = OMe, methoxo)", "note": "Zr(OMe)4(NCMe)⁻ has 1 new Zr–C contact at a bonding distance (2.47 Å). So this value isn't comparable with an intact ion's.", "ωB97M-V": 0.21, "PBE0-D3(BJ)": 0.32, "r²SCAN-D4": 0.45, "B2GP-PLYP-D3(BJ)": 0.13}], "agreement": {"margin": 0.05, "all methods": {"on_each_member's_sign": {"agree": 3, "disagree": 0}, "on_each_pair's_order": {"agree": 3, "disagree": 0}}, "PBE0-D3(BJ) against ωB97M-V": {"on_each_member's_sign": {"agree": 3, "disagree": 0}, "on_each_pair's_order": {"agree": 3, "disagree": 0}, "mean_difference": 0.107, "mean_absolute_difference_as_percent_of_the_mean_size": 14.0, "mean_absolute_difference_in_changes_between_members_as_percent_of_their_mean_size": 2.5}, "r²SCAN-D4 against ωB97M-V": {"on_each_member's_sign": {"agree": 3, "disagree": 0}, "on_each_pair's_order": {"agree": 3, "disagree": 0}, "mean_difference": 0.183, "mean_absolute_difference_as_percent_of_the_mean_size": 24.0, "mean_absolute_difference_in_changes_between_members_as_percent_of_their_mean_size": 9.9}, "B2GP-PLYP-D3(BJ) against ωB97M-V": {"on_each_member's_sign": {"agree": 3, "disagree": 0}, "on_each_pair's_order": {"agree": 3, "disagree": 0}, "mean_difference": -0.0667, "mean_absolute_difference_as_percent_of_the_mean_size": 8.7, "mean_absolute_difference_in_changes_between_members_as_percent_of_their_mean_size": 3.3}, "CCSD(T) against ωB97M-V": {"on_each_member's_sign": {"agree": 2, "disagree": 0}, "on_each_pair's_order": {"agree": 1, "disagree": 0}, "mean_difference": -0.04, "mean_absolute_difference_as_percent_of_the_mean_size": 3.8, "mean_absolute_difference_in_changes_between_members_as_percent_of_their_mean_size": 5.3}}}, {"quantity": "the peak of the total cross section for ionisation by electrons, in Å²", "methods_and_checks": ["The binary-encounter-Bethe (BEB) model, on PySCF's Hartree–Fock orbitals with its threshold moved to DFT's ionisation energy, or on G₀W₀'s levels from ωB97X-D3(BJ). Both have core potentials beyond Ne. On 1 measured peak cross section of a transition metal's compound, BEB on Hartree–Fock's levels is off by 0.30 Å² (2.0%), but that is too few to judge."], "members": [{"member": "ZrF4(NCMe) (X = F)", "BEB on Hartree–Fock's levels": 12.4, "BEB on G₀W₀'s levels": 14.6}, {"member": "ZrCl4(NCMe) (X = Cl)", "BEB on Hartree–Fock's levels": 21.8, "BEB on G₀W₀'s levels": 24.8}, {"member": "Zr(OMe)4(NCMe) (X = OMe, methoxo)", "BEB on Hartree–Fock's levels": 27.9, "BEB on G₀W₀'s levels": 32.2}], "agreement": {"BEB on G₀W₀'s levels against BEB on Hartree–Fock's levels": {"on_each_member's_sign": {"agree": 3, "disagree": 0}, "on_each_pair's_order": {"agree": 3, "disagree": 0}, "mean_difference": 3.17, "mean_absolute_difference_as_percent_of_the_mean_size": 15.3, "mean_absolute_difference_in_changes_between_members_as_percent_of_their_mean_size": 13.5}}}, {"quantity": "the mean static electronic polarisability, in Å³", "methods_and_checks": ["ωB97M-V without its VV10 term, in PySCF, with all electrons in x2c-TZVPPall and diffuse functions. The polarisability is the electronic part alone, from the dipole in small static fields. The check that follows covers only the members that are marked as within it. On 16 measured polarisabilities (of hydrides, halides, three metallocenes and OsO4), ωB97M-V is off by a mean of 0.31 Å³ (3.6%), which passes the limit of 6% that was set beforehand, as do its trends."], "members": [{"member": "ZrF4(NCMe) (X = F)", "ωB97M-V": 9.76}, {"member": "ZrCl4(NCMe) (X = Cl)", "ωB97M-V": 19.2}, {"member": "Zr(OMe)4(NCMe) (X = OMe, methoxo)", "ωB97M-V": 21.6}]}]}